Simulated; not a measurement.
{"material": "KNbO₃/KNb₀.₅Sb₀.₅O₃ on KNb₀.₅Sb₀.₅O₃(001)", "family": "junctions of perovskite oxides", "design": {"substrate": "KNb0.5Sb0.5O3", "face": "001", "first": "KNbO3", "second": "KNb0.5Sb0.5O3"}, "junction": "KNbO₃/KNb₀.₅Sb₀.₅O₃ on KNb₀.₅Sb₀.₅O₃(001)", "structure": "perovskite", "substrate": "KNb₀.₅Sb₀.₅O₃", "face": "(001)", "method": {"program": "dft", "version": "0.2.0 for most permittivities and relaxations of superlattices", "settings": "PAW at 520 eV. Each layer is relaxed in r²SCAN as a strained bulk crystal. Its band edges are those of a dielectric-dependent hybrid, which is PBE0 with its share of exact exchange set once to the inverse of the layer's electronic permittivity in r²SCAN. r²SCAN adds the shifts from a finer k-mesh and from spin–orbit coupling. The potentials at the atoms of an r²SCAN superlattice line up the two layers, whose middles are held while the interfaces relax, and the barriers are the mean of its two interfaces'."}, "check_against_measurements": {"summary": "The barrier for holes was compared with five measured junctions (Schafranek et al., 2011; Treske et al., 2015; Baniecki et al., 2017; Kim et al., 2019; Hoffmann et al., 2026), which are too few for a verdict. Two of the five are photoemission values that their authors think 0.3 and 0.4 eV too small, and two more junctions were left out since laboratories disagree. Its mean error was 0.58 eV in a value, more than the measured values' mean size of 0.34 eV, and 0.43 eV in a change between two junctions, which beats predicting no change (0.73 eV) only through one of the five. Two barriers calculated as 1.1 eV were measured as 0.16 and 0.30 eV, and one calculated as −0.54 eV as 0.15 eV. HSE06, which hadn't been chosen beforehand, did better on the same five, with 0.37 eV in a value and 0.16 eV in a change. The barrier for electrons did worse than predicting no change, with a mean error of 1.2 eV on six junctions, whose values were derived from valence offsets and gaps, or from tunnelling fits that their authors call underestimates (Kim et al., 2017 and 2019; Cho et al., 2021). Alloys and the gaps are unchecked.", "properties": {"barrier for holes": {"bar": "missed, with too few cases, an error in a change of 0.43 eV, against a bar of 0.35 and 0.73 for predicting no change, and an error in a value of 0.58 eV, against a bar of 0.17", "least_change_taken_as_resolved": "0.75 eV"}}, "failed": {"barrier for electrons": "an error in a change of 0.83 eV, against a bar of 0.13 and 0.27 for predicting no change"}}, "warnings": "An alloy is one small ordered cell, the interfaces are undoped, and the atoms don't vibrate. Whether a layer could be grown, or would relax its strain, separate or take another structure, is untested. Each bulk layer keeps a centre of inversion, so a ferroelectric is calculated unpolarised. The superlattice's free planes can polarise. In five junctions with a titanate, barring their moves in the plane changed the r²SCAN line-up by up to 0.05 eV. Relaxed in the DFT code's r²SCAN, eleven alloys' lattice constants lay from 0.1% below to 0.8% above the interpolated ones, so an alloy's strains can be out by that much. Two B cations in equal amounts are in rock-salt order, whose gap may be far from a random alloy's. The layers share an AO plane at one interface and a BO₂ plane at the other, and the barriers are the mean of the two. Those planes leave no charge even where the cations' valences differ, so any electron gas is left out.", "definitions": "The barrier for electrons is the second layer's conduction edge less the first's, and that for holes is the first's valence edge less the second's. Of the four methods, the last is the result, and the only one that the check against measurements speaks of. The substrate only sets the lattice in the plane. Strain is positive under tension, against a lattice that in an alloy is interpolated linearly between calculated ones.", "barriers_from_the_first_layer_into_the_second_eV": {"r²SCAN": {"electrons": 0.974, "holes": 0.082}, "HSE06": {"electrons": 1.026, "holes": 0.168}, "dielectric-dependent hybrid": {"electrons": 1.131, "holes": 0.442}, "that hybrid with spin–orbit coupling": {"electrons": 1.174, "holes": 0.444}}, "calculated_alignment": "straddling (type I)", "layers": [{"material": "KNbO₃", "is_an_ordered_model_of_an_alloy": false, "strains_along_the_cell_vectors_in_the_plane_percent": [-0.41, -0.41], "principal_strains_in_the_plane_percent": [-0.41, -0.41], "strain_along_the_growth_percent": 0.16, "mean_bonds_A": {"Nb–O": 1.994}, "mean_B_O_B_angles_degrees": {"in the plane": 180.0, "across the plane": 180.0}, "electronic_permittivity_r2scan": 5.71, "share_of_exact_exchange": 0.175, "orbitals_of_the_edges_r2scan": {"valence": {"O 2p": 1.0}, "conduction": {"Nb 4d": 1.0}}, "gap_eV": {"r²SCAN": 1.958, "HSE06": 2.841, "dielectric-dependent hybrid": 2.954, "that hybrid with spin–orbit coupling": 2.909}, "structure_before_relaxing_A": {"symbols": ["O", "O", "O", "O", "O", "O", "O", "O", "O", "O", "O", "O", "Nb", "Nb", "Nb", "Nb", "K", "K", "K", "K"], "cell": [[5.629, 0.0, 0.0], [0.0, 5.629, 0.0], [0.0, 0.0, 8.011577]], "positions": [[1.266525, 1.547975, -0.200318], [4.081025, 1.266525, 0.200318], [1.547975, 4.362475, -0.200318], [4.362475, 4.081025, 0.200318], [0.28141, 0.0, 2.002894], [2.53309, 2.8145, 2.002894], [1.266525, 1.547975, 4.206106], [4.081025, 1.266525, 3.805471], [1.547975, 4.362475, 4.206106], [4.362475, 4.081025, 3.805471], [-0.28141, 0.0, 6.008683], [3.09591, 2.8145, 6.008683], [0.0, 0.0, 0.0], [2.8145, 2.8145, 0.0], [0.0, 0.0, 4.005789], [2.8145, 2.8145, 4.005789], [2.8145, 0.0, 2.002894], [0.0, 2.8145, 2.002894], [2.8145, 0.0, 6.008683], [0.0, 2.8145, 6.008683]]}, "structure_after_relaxing_A": {"symbols": ["O", "O", "O", "O", "O", "O", "O", "O", "O", "O", "O", "O", "Nb", "Nb", "Nb", "Nb", "K", "K", "K", "K"], "cell": [[5.629, 0.0, 0.0], [0.0, 5.629, 0.0], [0.0, 0.0, 8.004772]], "positions": [[1.407319, 1.407175, 8.004893], [4.221819, 1.407325, -0.000121], [1.407181, 4.221675, 8.004893], [4.221681, 4.221825, -0.000121], [6.8e-05, -0.000286, 2.001193], [2.814432, 2.814214, 2.001193], [1.407319, 1.407175, 4.002265], [4.221819, 1.407325, 4.002507], [1.407181, 4.221675, 4.002265], [4.221681, 4.221825, 4.002507], [5.628932, 0.000286, 6.003579], [2.814568, 2.814786, 6.003579], [0.0, 0.0, 0.0], [2.8145, 2.8145, 0.0], [0.0, 0.0, 4.002386], [2.8145, 2.8145, 4.002386], [2.814618, -0.000205, 2.001193], [-0.000118, 2.814295, 2.001193], [2.814382, 0.000205, 6.003579], [0.000118, 2.814705, 6.003579]]}}, {"material": "KNb₀.₅Sb₀.₅O₃", "is_an_ordered_model_of_an_alloy": true, "strains_along_the_cell_vectors_in_the_plane_percent": [0.0, 0.0], "principal_strains_in_the_plane_percent": [0.0, 0.0], "strain_along_the_growth_percent": -0.08, "mean_bonds_A": {"Nb–O": 1.99, "Sb–O": 1.99}, "mean_B_O_B_angles_degrees": {"in the plane": 180.0, "across the plane": 180.0}, "electronic_permittivity_r2scan": 4.48, "share_of_exact_exchange": 0.223, "orbitals_of_the_edges_r2scan": {"valence": {"O 2p": 1.0}, "conduction": {"O 2s": 0.21, "O 2p": 0.127, "Nb 4d": 0.323, "Sb 5s": 0.334}}, "gap_eV": {"r²SCAN": 3.014, "HSE06": 4.036, "dielectric-dependent hybrid": 4.528, "that hybrid with spin–orbit coupling": 4.527}, "structure_before_relaxing_A": {"symbols": ["O", "O", "O", "O", "O", "O", "O", "O", "O", "O", "O", "O", "Nb", "Sb", "Sb", "Nb", "K", "K", "K", "K"], "cell": [[5.629, 0.0, 0.0], [0.0, 5.629, 0.0], [0.0, 0.0, 7.96]], "positions": [[1.266525, 1.547975, -0.199015], [4.081025, 1.266525, 0.199015], [1.547975, 4.362475, -0.199015], [4.362475, 4.081025, 0.199015], [0.281428, 0.0, 1.99], [2.533072, 2.8145, 1.99], [1.266525, 1.547975, 4.179015], [4.081025, 1.266525, 3.780985], [1.547975, 4.362475, 4.179015], [4.362475, 4.081025, 3.780985], [-0.281428, 0.0, 5.97], [3.095928, 2.8145, 5.97], [0.0, 0.0, 0.0], [2.8145, 2.8145, 0.0], [0.0, 0.0, 3.98], [2.8145, 2.8145, 3.98], [2.8145, 0.0, 1.99], [0.0, 2.8145, 1.99], [2.8145, 0.0, 5.97], [0.0, 2.8145, 5.97]]}, "structure_after_relaxing_A": {"symbols": ["O", "O", "O", "O", "O", "O", "O", "O", "O", "O", "O", "O", "Nb", "Sb", "Sb", "Nb", "K", "K", "K", "K"], "cell": [[5.629, 0.0, 0.0], [0.0, 5.629, 0.0], [-0.000185, 0.0, 7.95397]], "positions": [[1.407027, 1.407366, 7.953726], [4.221724, 1.407276, 0.000288], [1.40709, 4.221724, 7.953681], [4.221788, 4.221634, 0.000243], [0.000236, -7.3e-05, 1.988423], [2.814172, 2.814427, 1.988562], [1.407132, 1.407224, 3.977273], [4.22162, 1.407134, 3.976741], [1.407195, 4.221866, 3.977228], [4.221683, 4.221776, 3.976697], [5.628579, 7.3e-05, 5.965547], [2.814643, 2.814573, 5.965408], [0.0, -0.0, 0.0], [2.8145, 2.8145, 0.0], [-9.3e-05, -0.0, 3.976985], [2.814407, 2.8145, 3.976985], [2.814278, 0.000186, 1.988429], [0.000129, 2.814686, 1.988556], [2.814536, -0.000186, 5.965541], [-0.000314, 2.814314, 5.965414]]}}], "superlattice": {"thicknesses_A": {"KNb₀.₅Sb₀.₅O₃": 21.9, "KNbO₃": 26.0}, "atoms_held": [1, 3, 6, 8, 11, 14, 17, 20, 23, 26, 29, 31, 34, 36, 39, 42, 45, 48, 51, 53, 56, 59, 63, 66, 70, 73, 76, 79, 82, 85, 89, 92, 95, 98, 102, 105, 108, 111, 115, 118], "structure_before_relaxing_A": {"symbols": ["O", "O", "O", "O", "O", "O", "O", "O", "O", "O", "O", "O", "O", "O", "O", "O", "O", "O", "O", "O", "O", "O", "O", "O", "O", "O", "O", "O", "O", "O", "O", "O", "O", "Nb", "Nb", "Nb", "Sb", "Sb", "Sb", "Sb", "Sb", "Nb", "Nb", "Nb", "K", "K", "K", "K", "K", "K", "K", "K", "K", "K", "K", "O", "O", "O", "O", "O", "O", "O", "O", "O", "O", "O", "O", "O", "O", "O", "O", "O", "O", "O", "O", "O", "O", "O", "O", "O", "O", "O", "O", "O", "O", "O", "O", "O", "O", "O", "O", "O", "O", "O", "Nb", "Nb", "Nb", "Nb", "Nb", "Nb", "Nb", "Nb", "Nb", "Nb", "Nb", "Nb", "Nb", "K", "K", "K", "K", "K", "K", "K", "K", "K", "K", "K", "K", "K"], "cell": [[5.629, 0.0, 0.0], [0.0, 5.629, 0.0], [-0.000509, 0.0, 47.888926]], "positions": [[1.406703, 1.407366, 47.888683], [1.407027, 1.407366, 7.953726], [1.406842, 1.407366, 15.907696], [4.221539, 1.407276, 7.954258], [4.221354, 1.407276, 15.908228], [1.406766, 4.221724, 47.888638], [1.40709, 4.221724, 7.953681], [1.406905, 4.221724, 15.907651], [4.221603, 4.221634, 7.954213], [4.221418, 4.221634, 15.908183], [0.000236, 5.628927, 1.988423], [5.1e-05, 5.628927, 9.942393], [-0.000134, 5.628927, 17.896363], [2.814172, 2.814427, 1.988562], [2.813987, 2.814427, 9.942532], [2.813802, 2.814427, 17.896502], [1.407132, 1.407224, 3.977273], [1.406947, 1.407224, 11.931243], [1.406762, 1.407224, 19.885213], [4.22162, 1.407134, 3.976741], [4.221435, 1.407134, 11.930711], [4.22125, 1.407134, 19.884681], [1.407195, 4.221866, 3.977228], [1.40701, 4.221866, 11.931198], [1.406825, 4.221866, 19.885168], [4.221683, 4.221776, 3.976697], [4.221498, 4.221776, 11.930667], [4.221313, 4.221776, 19.884637], [5.628579, 7.3e-05, 5.965547], [5.628394, 7.3e-05, 13.919517], [2.814643, 2.814573, 5.965408], [2.814458, 2.814573, 13.919378], [2.814273, 2.814573, 21.873348], [0.0, -0.0, 0.0], [5.628815, -0.0, 7.95397], [5.62863, -0.0, 15.90794], [2.814315, 2.8145, 7.95397], [2.81413, 2.8145, 15.90794], [5.628907, -0.0, 3.976985], [5.628722, -0.0, 11.930955], [5.628537, -0.0, 19.884925], [2.814407, 2.8145, 3.976985], [2.814222, 2.8145, 11.930955], [2.814037, 2.8145, 19.884925], [2.814278, 0.000186, 1.988429], [2.814093, 0.000186, 9.942399], [2.813908, 0.000186, 17.896369], [0.000129, 2.814686, 1.988556], [-5.6e-05, 2.814686, 9.942526], [5.628759, 2.814686, 17.896496], [2.814536, 5.628814, 5.965541], [2.814351, 5.628814, 13.919511], [5.628686, 2.814314, 5.965414], [5.628501, 2.814314, 13.919384], [5.628316, 2.814314, 21.873354], [1.40681, 1.407175, 23.874731], [1.40681, 1.407175, 31.879504], [1.40681, 1.407175, 39.884276], [4.22131, 1.407325, 23.87449], [4.22131, 1.407325, 31.879262], [4.22131, 1.407325, 39.884034], [4.22131, 1.407325, 47.888806], [1.406672, 4.221675, 23.874731], [1.406672, 4.221675, 31.879504], [1.406672, 4.221675, 39.884276], [4.221172, 4.221825, 23.87449], [4.221172, 4.221825, 31.879262], [4.221172, 4.221825, 39.884034], [4.221172, 4.221825, 47.888806], [5.628559, 5.628714, 25.875804], [5.628559, 5.628714, 33.880576], [-0.000441, 5.628714, 41.885348], [2.813923, 2.814214, 25.875804], [2.813923, 2.814214, 33.880576], [2.813923, 2.814214, 41.885348], [1.40681, 1.407175, 27.876876], [1.40681, 1.407175, 35.881648], [1.40681, 1.407175, 43.88642], [4.22131, 1.407325, 27.877117], [4.22131, 1.407325, 35.88189], [4.22131, 1.407325, 43.886662], [1.406672, 4.221675, 27.876876], [1.406672, 4.221675, 35.881648], [1.406672, 4.221675, 43.88642], [4.221172, 4.221825, 27.877117], [4.221172, 4.221825, 35.88189], [4.221172, 4.221825, 43.886662], [5.628423, 0.000286, 21.873418], [5.628423, 0.000286, 29.878189], [5.628423, 0.000286, 37.882962], [5.628423, 0.000286, 45.887733], [2.814059, 2.814786, 29.878189], [2.814059, 2.814786, 37.882962], [2.814059, 2.814786, 45.887733], [5.628491, -0.0, 23.87461], [5.628491, -0.0, 31.879382], [5.628491, -0.0, 39.884154], [2.813991, 2.8145, 23.87461], [2.813991, 2.8145, 31.879382], [2.813991, 2.8145, 39.884154], [2.8145, 2.8145, 0.0], [5.628491, -0.0, 27.876996], [5.628491, -0.0, 35.881769], [5.628491, -0.0, 43.886541], [2.813991, 2.8145, 27.876996], [2.813991, 2.8145, 35.881769], [2.813991, 2.8145, 43.886541], [2.814109, 5.628795, 25.875804], [2.814109, 5.628795, 33.880576], [2.814109, 5.628795, 41.885348], [5.628373, 2.814295, 25.875804], [5.628373, 2.814295, 33.880576], [5.628373, 2.814295, 41.885348], [2.813873, 0.000205, 21.873418], [2.813873, 0.000205, 29.878189], [2.813873, 0.000205, 37.882962], [2.813873, 0.000205, 45.887733], [5.628609, 2.814705, 29.878189], [-0.000391, 2.814705, 37.882962], [-0.000391, 2.814705, 45.887733]]}, "structure_after_relaxing_A": {"symbols": ["O", "O", "O", "O", "O", "O", "O", "O", "O", "O", "O", "O", "O", "O", "O", "O", "O", "O", "O", "O", "O", "O", "O", "O", "O", "O", "O", "O", "O", "O", "O", "O", "O", "Nb", "Nb", "Nb", "Sb", "Sb", "Sb", "Sb", "Sb", "Nb", "Nb", "Nb", "K", "K", "K", "K", "K", "K", "K", "K", "K", "K", "K", "O", "O", "O", "O", "O", "O", "O", "O", "O", "O", "O", "O", "O", "O", "O", "O", "O", "O", "O", "O", "O", "O", "O", "O", "O", "O", "O", "O", "O", "O", "O", "O", "O", "O", "O", "O", "O", "O", "O", "Nb", "Nb", "Nb", "Nb", "Nb", "Nb", "Nb", "Nb", "Nb", "Nb", "Nb", "Nb", "Nb", "K", "K", "K", "K", "K", "K", "K", "K", "K", "K", "K", "K", "K"], "cell": [[5.629, 0.0, 0.0], [0.0, 5.629, 0.0], [-0.000509, 0.0, 47.888926]], "positions": [[1.410154, 1.410817, 47.875665], [1.407027, 1.407366, 7.953726], [1.406215, 1.406739, 15.907147], [4.221539, 1.407276, 7.954258], [4.221981, 1.406649, 15.907679], [1.410217, 4.218273, 47.87562], [1.40709, 4.221724, 7.953681], [1.406278, 4.222351, 15.907102], [4.221603, 4.221634, 7.954213], [4.222045, 4.222261, 15.907634], [0.000236, 5.628927, 1.988935], [5.1e-05, 5.628927, 9.942393], [-0.000134, 5.628927, 17.902839], [2.814172, 2.814427, 1.989016], [2.813987, 2.814427, 9.942532], [2.813802, 2.814427, 17.889551], [1.409532, 1.409624, 3.97663], [1.406947, 1.407224, 11.931243], [1.408231, 1.408693, 19.891951], [4.21922, 1.409534, 3.976098], [4.221435, 1.407134, 11.930711], [4.219781, 1.408603, 19.891419], [1.409595, 4.219466, 3.976585], [1.40701, 4.221866, 11.931198], [1.408294, 4.220397, 19.891906], [4.219283, 4.219376, 3.976054], [4.221498, 4.221776, 11.930667], [4.219844, 4.220307, 19.891375], [5.628579, 7.3e-05, 5.96105], [5.628394, 7.3e-05, 13.919517], [2.814643, 2.814573, 5.975375], [2.814458, 2.814573, 13.919378], [2.814273, 2.814573, 21.879861], [0.0, -0.0, -0.029284], [5.628815, 0.0, 7.95397], [5.62863, 0.0, 15.908862], [2.814315, 2.8145, 7.95397], [2.81413, 2.8145, 15.906385], [5.628907, -0.0, 3.968543], [5.628722, 0.0, 11.930955], [5.628537, 0.0, 19.893364], [2.814407, 2.8145, 3.991927], [2.814222, 2.8145, 11.930955], [2.814037, 2.8145, 19.880713], [2.814278, 0.000186, 1.980854], [2.814093, 0.000186, 9.942399], [2.813908, 0.000186, 17.896879], [0.000129, 2.814686, 1.980981], [-5.6e-05, 2.814686, 9.942526], [5.628759, 2.814686, 17.897006], [2.814536, 5.628814, 5.967224], [2.814351, 5.628814, 13.919511], [5.628686, 2.814314, 5.967097], [5.628501, 2.814314, 13.919384], [5.628316, 2.814314, 21.886798], [1.408392, 1.408757, 23.883198], [1.40681, 1.407175, 31.879504], [1.403747, 1.404112, 39.883005], [4.219728, 1.408907, 23.882957], [4.22131, 1.407325, 31.879262], [4.224373, 1.404262, 39.882763], [4.217859, 1.410776, 47.875788], [1.408254, 4.220093, 23.883198], [1.406672, 4.221675, 31.879504], [1.403609, 4.224738, 39.883005], [4.21959, 4.220243, 23.882957], [4.221172, 4.221825, 31.879262], [4.224235, 4.224888, 39.882763], [4.217721, 4.218374, 47.875788], [5.628559, 5.628714, 25.863978], [5.628559, 5.628714, 33.880576], [-0.000441, 5.628714, 41.892847], [2.813923, 2.814214, 25.887336], [2.813923, 2.814214, 33.880576], [2.813923, 2.814214, 41.871352], [1.405058, 1.405423, 27.877485], [1.40681, 1.407175, 35.881648], [1.40557, 1.405935, 43.882699], [4.223062, 1.405573, 27.877726], [4.22131, 1.407325, 35.88189], [4.22255, 1.406085, 43.882941], [1.40492, 4.223427, 27.877485], [1.406672, 4.221675, 35.881648], [1.405432, 4.222915, 43.882699], [4.222924, 4.223577, 27.877726], [4.221172, 4.221825, 35.88189], [4.222412, 4.223065, 43.882941], [5.628423, 0.000286, 21.879328], [5.628423, 0.000286, 29.876271], [5.628423, 0.000286, 37.882962], [5.628423, 0.000286, 45.902674], [2.814059, 2.814786, 29.881034], [2.814059, 2.814786, 37.882962], [2.814059, 2.814786, 45.866725], [5.628491, 0.0, 23.884116], [5.628491, 0.0, 31.879382], [5.628491, -0.0, 39.863098], [2.813991, 2.8145, 23.86917], [2.813991, 2.8145, 31.879382], [2.813991, 2.8145, 39.901104], [2.8145, 2.8145, 0.017138], [5.628491, 0.0, 27.885016], [5.628491, 0.0, 35.881769], [5.628491, -0.0, 43.852039], [2.813991, 2.8145, 27.869194], [2.813991, 2.8145, 35.881769], [2.813991, 2.8145, 43.913495], [2.814109, 5.628795, 25.87727], [2.814109, 5.628795, 33.880576], [2.814109, 5.628795, 41.882655], [5.628373, 2.814295, 25.87727], [5.628373, 2.814295, 33.880576], [5.628373, 2.814295, 41.882655], [2.813873, 0.000205, 21.886862], [2.813873, 0.000205, 29.87842], [2.813873, 0.000205, 37.882962], [2.813873, 0.000205, 45.88245], [5.628609, 2.814705, 29.87842], [-0.000391, 2.814705, 37.882962], [-0.000391, 2.814705, 45.88245]]}}, "run_times": ["r²SCAN relaxation of a strained layer in the DFT code, 4 runs (20 atoms): 25 to 40 s each on 16 vCPUs (AMD EPYC, Intel Xeon).", "r²SCAN bands and permittivity of a strained layer in the DFT code, 2 runs (20 atoms): 61 to 229 s each on 16 vCPUs (AMD EPYC, Intel Xeon).", "r²SCAN, HSE06, dielectric-dependent hybrid and spin–orbit levels of a strained layer in the DFT code, 2 runs (20 atoms): 74 to 136 s each on 16 vCPUs (AMD EPYC).", "r²SCAN relaxation of the superlattice (120 atoms): 127 s on 16 vCPUs (AMD EPYC)."]}